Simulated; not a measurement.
{"formula": "Ba2PtGe3", "space_group": "Fmmm", "property": "plasma frequency and Fermi velocity", "method": {"name": "r²SCAN", "program": "The DFT code and BoltzTraP2 26.3.1", "known_error": "In our tests on 28 metals, its plasma frequencies missed the measured ones by 13% in the median and were mostly too high, most of all in the magnets Fe and FeSn, at 1.7 and 2.6 times the measured."}, "notes": ["BoltzTraP2 interpolated the bands from 2032 irreducible k-points. The sums over the Fermi surface are at 300 K, without spin–orbit coupling. The plasma frequency is Drude's, unscreened. All electrons are taken to have one mean free path λ, which isn't calculated. Correlations that make electrons heavier are left out."], "structure": {"cell": {"a": 8.689, "b": 9.975, "c": 15.049}, "sites": [["Ba", "8f", 0.25, 0.25, 0.25], ["Ba", "8h", 0, 0.2473, 0], ["Pt", "8i", 0, 0, 0.1672], ["Ge", "8i", 0, 0, 0.3313], ["Ge", "16n", 0.2466, 0, 0.0846]], "relaxed_in": "r²SCAN", "starting_structure": "a calculated one from the Alexandria database"}, "values": {"plasma_frequency_eV": 2.63, "rms_fermi_velocity_1e5_m_per_s": 3.82, "resistivity_times_mean_free_path_1e-16_ohm_m2": 30.9, "lowest_plasma_frequency_eV": 1.45, "highest_plasma_frequency_eV": 3.06, "resistivity_times_mean_free_path_along_best_axis_1e-16_ohm_m2": 23.5, "resistivity_times_mean_free_path_along_worst_axis_1e-16_ohm_m2": 70.7}, "ground_state": {"method": "r²SCAN", "program": "dft", "energy_above_hull_meV_per_atom": 21, "magnetic_order": "none"}, "notes_on_the_results": {"notes": ["The plasma frequency is 3.06 eV along a, 3.03 along c and 1.45 along b, with a root mean square of 2.63. On their own k-mesh, these sums have 0.49 states per eV and atom at the Fermi level.", "The resistivity times λ is 23.5 × 10⁻¹⁶ Ω m² along a, 24.8 along c and 70.7 along b, with a harmonic mean of 30.9."]}, "run_times": {"this_property": ["r²SCAN single point with band energies, 10 runs (12 atoms, 144 k-points): from 12 s (bands at 50 k-points) to 50 s (bands at 1,016 k-points) on 16 vCPUs (AMD EPYC), summing to 4.8 min.", "BoltzTraP2, band interpolation and Boltzmann transport, 5 runs (12 atoms): from 3 s (6 bands, 50 irreducible k-points) to 26 s (7 bands, 2,032 irreducible k-points) on 4 vCPUs (AMD EPYC), summing to 44 s.", "Together these used 80 vCPU-minutes."]}}